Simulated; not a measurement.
{"title": "Selective deposition: MoO₂Cl₂ [dichlorodioxomolybdenum] on a layer of the inhibitor Si(nBu)(OH)₃ [butyltrihydroxysilane] on amorphous Al₂O₃ with 7.2 OH per nm²", "layer": {"each_molecule_binds_by": "Si(nBu)(OH)₃ + H* → SiC₄H₁₁O₂* + H₂O", "molecules_in_the_full_cell": 4, "molecules_per_nm2": 3.6, "note": "The layer is taken as given here, whether or not it would form and last at a process's temperature."}, "notation": "A star marks what is bound to the surface, and an inhibitor's group is written as its formula in square brackets.", "series": [{"series": "Selective deposition: MoO₂Cl₂ [dichlorodioxomolybdenum] on a layer of Si(nBu)(OH)₃ [butyltrihydroxysilane] on each surface", "what_changes": "the surface"}, {"series": "Selective deposition: each precursor on a layer of Si(nBu)(OH)₃ [butyltrihydroxysilane] on amorphous Al₂O₃ with 7.2 OH per nm²", "what_changes": "the precursor"}, {"series": "Selective deposition: MoO₂Cl₂ [dichlorodioxomolybdenum] on a layer of each inhibitor on amorphous Al₂O₃ with 7.2 OH per nm²", "what_changes": "the inhibitor"}], "method": {"slab": "The slab was cut from a glass that the learned potential PET-MAD-S 1.6 quenched from the melt, and that r²SCAN+rVV10 relaxed to zero stress. Its lower part is held, and carries three split water molecules. That potential placed the water, and annealed the slab, and r²SCAN+rVV10 then chose among several forms. Learned potentials proposed the layer's packing. For this record DFT relaxed all but the 52 held atoms of the slab's 179 (Al₃₆Si₄C₁₆H₅₄O₆₉), in a periodic cell of 10.36 by 10.70 Å at 90° (1.11 nm²) that is 30 Å high. Those atoms and that height are the full layer's.", "dft": "Plane-wave PAW DFT, with a cutoff of 540 eV (around which the plane waves fade out), the Γ point alone, Gaussian smearing of 0.01 eV and a dipole correction. Each gas is one molecule in a box, at the same cutoff. Structures were converged on r²SCAN+rVV10's own forces, to 0.05 eV/Å, or at worst 0.1, unless a doubt says otherwise, by our optimiser, in which a learned potential only chooses the next point. Each energy is then a single point with a search for lower electronic states, magnetic ones included. The values in HSE06-D3(BJ), optB88-vdW and rev-vdW-DF2 are such single points on r²SCAN+rVV10's structures, and not those methods' own minima or saddles.", "search": "The structures were proposed by the potential PET-MAD (PET-MAD-S 1.6, learned from r²SCAN without spin), with D3(BJ) added. For binding, the whole precursor was dropped on the layer from up to 32 starts, and the lowest were briefly annealed with the layer. A reaction's own start counts as bound too, unless the potential's way in to it has a hump that would hinder it. A lower start behind such a hump is noted, or listed as a reaction if it binds by over 1.8 eV. Each search's energies count from the lowest, in DFT, of a few forms of the layer alone, among them any lower one that it had itself made. These reactions were searched, unless a note says otherwise: up to three sorts with the face itself, at the roomiest places that the layer leaves, and the likeliest of a few sorts of attack on the inhibitor. For each, the precursor was lowered into the layer from up to 32 starts, held with its bonds half made, and annealed. The lowest structures were climbed to saddles, or scanned along those bonds. Where the top was low, the precursor was also drawn back out by stages, to look for a higher point on its way in. DFT then converged the best path's top and its products, but didn't follow the path between them. A saddle has a negative curvature in DFT along the reacting bonds, and may have soft unstable motions besides. Where none was reached, the top is a structure that springs held, without the springs' energy, which can lie above or below the true saddle. Where the way in has a top too, the values are for the one whose free energy at 500 K is estimated to be higher, and each rate takes whichever is higher by its own method and temperature. A second learned potential also annealed some of the best structures, and its structure is used where DFT found that clearly lower. A lower pose or path, or another reaction altogether, may exist.", "states": "All of these are r²SCAN+rVV10's, unless a key names another method. An atom's number is its place in the cell, and a bonded neighbour is any atom within about 1.3 times the sum of the covalent radii, which at a saddle can be a mere contact. Energies count from the surface before the step, with any arriving gas far away. A slab's gap and edges are those of the whole thin slab at its k-points, surface states and underside included, so they aren't the material's own. The dipole is the whole cell's, and is positive where its positive end is on top. The room above a site is the mean distance to the inhibitors' nearest heavy atom from points 1.5, 3 and 4.5 Å above it, each counted up to 6 Å. Positions are those of the precursor and the atoms that hold it, with the vacuum along +z.", "rates": "Rates are by transition-state theory, from each named method's energies on r²SCAN+rVV10's structures, with a value for each temperature. The spread is the range of the methods' logarithms. rev-vdW-DF2 and optB88-vdW are close kin, so their agreement shows little. Gases are ideal, with their translation, rigid rotation, symmetry number and spin. Calculated vibrations are r²SCAN+rVV10's harmonic ones, of the whole molecule and of the surface's light atoms that it engages. A small imaginary one counts as real, and any under 50 cm⁻¹ is raised to that. Estimated vibrations come from a rule of ours, which turns a gas's rigid motions into soft vibrations and is fitted to calculated ones, so their prefactors are only typical ones. On 919 calculated states, most of them outside that fit, it misses the free energy's thermal part by 12% on average (about 13-fold in a rate at 280 °C), and by far more with bulky ligands, so it's shifted to match a like calculated state where there is one. Every site is taken to cover 0.2 nm², to match the calculated one, to ignore its neighbours and to trap each molecule that strikes it while it's empty. Desorption follows from that by detailed balance. “At once” marks a constant over kT/h, about 10¹³ s⁻¹, where this theory fails and no spread is given. A reaction's rate is how fast an unreacted site is converted for good, if that were its only reaction. A product can fall back until its by-product leaves, or until a further step uses it up, which is assumed to take a second. Only the time that a site spends unreacted is counted, so a rate can exceed that step's. The rate includes the wait for a molecule, so it can't exceed the collisions, and methods that all reach that limit may still differ on the barrier. Tunnelling, other conformers and a weakly bound molecule's free gliding are left out, so the spread isn't the whole error. These are single steps on an ideal face, and not rates of growth."}, "known_errors": ["This method's transition states missed our check against measurements: r²SCAN+rVV10 put 18 of 19, mostly of small molecules on silicon and metals, lower against the gas than experiments do, and was off by 0.38 eV on average (76% of their mean size, or 3.7 decades in a rate at 250 °C), and rev-vdW-DF2 by 0.30 eV (59%). A second check judged r²SCAN+rVV10's mean errors by pass marks that we fixed beforehand. Its measurements are mostly of small molecules, and its desorptions mostly of weakly bound ones, near 200 K. The 55 free-energy barriers to desorption from metals were 22% off, mostly too high, which passes, but is no better than guessing one value for all (rev-vdW-DF2 was 30% off, mostly too low, and misses). Without Au and Ag r²SCAN+rVV10's error is 32%, which would miss. The 31 on bare oxides and graphite were 18% off, which passes (rev-vdW-DF2 was 29% off, and misses). The 20 prefactors of desorption were 1.5 decades off, mostly too high, which only just passes, but is no better than guessing one value for all. The 16 free-energy barriers to a first reaction on metals were 26% off, mostly too low, which misses (rev-vdW-DF2 was 26% off, mostly too low, and misses). The 14 free-energy barriers to a layer's decomposition on metals were 51% off, mostly too high, which misses, and is no better than guessing one value for all (rev-vdW-DF2 was 50% off, and misses). The worst was four times too high, in a perfect layer that left its fragments no free site, and 3 more layers gave no value. The 10 chances that a precursor reacts at a collision were 4.2 decades off, too high in 8, which misses, and is no better than guessing one value for all (rev-vdW-DF2 was 4.0 decades off, too high in 8, and misses). About half of those references are our estimates from the dose that saturates a face, whereas the calculation is for its best site. The 12 chances that H₂ or CH₄ reacts at a collision with a metal were 1.6 decades off, too high in 12, which passes (rev-vdW-DF2 was 1.0 decades off, too high in 10, and passes). The 43 full layers' densities were 27% off, which misses. On metals the outcome was right for 42 of 43 molecules that react on heating, and 18 of 27 that leave whole, which misses. Another 5 of its slowest cases hadn't ended. No rate was checked for a precursor of Mo, Ru or Hf, on a native oxide, or for any precursor on a layer.", "The layer is one packing in a small periodic cell, on an ideal slab, and a missing molecule repeats in every cell. A real layer has a range of gaps, and boundaries and dirt, and can spread aside to make room. A co-reactant can also change it, as by hydrolysing a silane's remaining ligands. So these numbers don't say whether a real film grows. No barrier in a layer has been checked against a measurement.", "Forty cases on layers were searched again, from another seed and with twice the effort. In r²SCAN+rVV10, 76 bound states moved by 0.06 eV on average (5% of the binding), and three were lower by 0.2 to 0.9 eV. 126 reactions' tops moved by 0.15 eV (13% of their mean distance from the gas's level): 12 were lower by 0.2 to 1.3 eV, and 14 higher by 0.2 to 1.0. So the fastest rate at 250 °C moved over a hundredfold on 17 of 75 faces. Both searches share their potentials and their rules for sites, and can miss the same path.", "Outside the rates, energies are electronic ones, extrapolated to no smearing, with no zero-point, thermal or entropy terms and no spin–orbit coupling. They hold for this slab and coverage, and the slab's size wasn't varied for this case.", "These are calculated steps on ideal slabs, and no forecast of whether or where a film grows, even where the methods agree. A rule that we built on such steps called 22 of 50 published cases of selective deposition rightly (44%), where always saying “no selectivity” gets 25.", "The Al₂O₃ slab isn't in its lowest form. The values here count from the slab as it was prepared, unless they say otherwise."], "doubts": ["This is one patch of 1.1 nm² of one glass, whose sites differ from each other and from other patches'."], "on_the_full_layer": {"doubts": ["Some of these results are doubtful; see the notes after them."], "the_layer_alone": {"room_above_the_roomiest_site_Å": 2.4, "gap_eV": {"r²SCAN+rVV10": 4.67, "HSE06-D3(BJ)": 5.73}, "band_edges_from_the_vacuum_eV": {"r²SCAN+rVV10": {"highest_filled": -6.36, "lowest_empty": -1.69}, "HSE06-D3(BJ)": {"highest_filled": -7.19, "lowest_empty": -1.46}}, "dipole_e_Å": 0.01}, "binding": {"value": {"quantity": "adsorption energy of the whole precursor, which is negative where it binds", "eV": {"r²SCAN+rVV10": -1.11, "HSE06-D3(BJ)": -1.06, "optB88-vdW": -1.01, "rev-vdW-DF2": -0.73}, "agreement": "The slab's 4 methods with dispersion agree on the sign, and span 0.38 eV, or 34% of r²SCAN+rVV10's value."}, "held_by": "bonding of its O to the face's Al, bonding of its Mo to an inhibitor's O and hydrogen bonding of its O to an inhibitor's H", "shortest_distances_Å": {"its Mo to an inhibitor's O": 2.23, "its O to the face's Al": 2.0}, "height_of_its_Mo_above_the_undisturbed_layer's_highest_heavy_atom_Å": -3.9, "bader_charge_of_the_bound_molecule_e": -0.16}, "reactions": [{"sort": "exchange of its Cl with the face's O–H", "equation": "O–H* + MoO₂Cl₂ → O–MoO₂Cl* + HCl", "outcome": "DFT converged a saddle, which in the learned potential leads from the whole precursor to the products. On the way in between the inhibitors, the potential found no hump that lay above both its own top of the reaction and a level 1.1 eV under the gas.", "values": [{"quantity": "energy of the saddle, from the layer and the gas apart", "eV": {"r²SCAN+rVV10": 0.09, "HSE06-D3(BJ)": 0.09, "optB88-vdW": 0.05, "rev-vdW-DF2": 0.31}, "agreement": "The slab's 4 methods with dispersion agree on the sign, and span 0.26 eV, about a value near zero."}, {"quantity": "barrier, from the bound precursor to the saddle", "eV": {"r²SCAN+rVV10": 1.2, "HSE06-D3(BJ)": 1.15, "optB88-vdW": 1.06, "rev-vdW-DF2": 1.03}, "agreement": "The slab's 4 methods with dispersion span 0.17 eV, or 14% of r²SCAN+rVV10's value."}, {"quantity": "reaction energy with its last product in the gas, from the layer and the gas apart", "eV": {"r²SCAN+rVV10": -0.35, "HSE06-D3(BJ)": -0.48, "optB88-vdW": -0.31, "rev-vdW-DF2": -0.12}, "agreement": "The slab's 4 methods with dispersion agree on the sign, and span 0.36 eV, or 103% of r²SCAN+rVV10's value."}], "states": [{"state": "the reaction's top", "energy_eV": 0.09, "lengths_Å": {"H102–Cl183": 1.32, "Mo180–O71": 2.41, "O71–H102": 1.77, "Mo180–Cl183": 3.07}, "height_of_its_Mo_above_the_undisturbed_layer's_highest_heavy_atom_Å": -3.6, "other_changes_among_the_surface's_own_bonds": "O71–H161, Al88–O176 and Al89–O176 formed, and O71–Al88 and O160–H161 parted", "bonded_neighbours_Å": {"O71": "H161 0.97, Al89 1.91, Mo180 2.41", "H102": "Cl183 1.32", "Mo180": "O182 1.68, O181 1.68, O160 1.93, O71 2.41, Cl184 2.37", "Cl183": "H102 1.32"}, "bader_charges_e": {"O71": -1.37, "H102": 0.41, "Mo180": 2.61, "Cl183": -0.42}, "gap_eV": {"r²SCAN+rVV10": 3.03, "HSE06-D3(BJ)": 4.27}, "dipole_e_Å": -0.23}, {"state": "the surface without what leaves", "energy_eV": -0.35, "lengths_Å": {"Mo180–O71": 2.1}, "height_of_its_Mo_above_the_undisturbed_layer's_highest_heavy_atom_Å": -4.2, "other_changes_among_the_surface's_own_bonds": "O71–H161 and Al88–O176 formed, and O71–Al88 and O160–H161 parted", "bonded_neighbours_Å": {"O71": "H161 0.97, Al89 1.90, Mo180 2.10", "Mo180": "O182 1.68, O181 1.71, O160 1.91, O71 2.10, Cl184 2.40"}, "bader_charges_e": {"O71": -1.34, "Mo180": 2.68}, "gap_eV": {"r²SCAN+rVV10": 2.71, "HSE06-D3(BJ)": 3.93}, "dipole_e_Å": -0.1}], "positions_Å": {"the reaction's top": "O71 6.87 5.85 17.17; Al89 7.54 5.57 15.41; H102 5.91 4.39 16.89; O160 4.75 6.94 17.96; H161 6.31 6.62 16.96; Mo180 5.64 5.80 19.24; O181 4.35 4.89 19.83; O182 5.89 6.93 20.46; Cl183 5.26 3.36 17.41; Cl184 7.49 4.42 19.75"}, "notes_on_the_results": {"doubts": ["In DFT its products didn't keep the equation's bonds while they lay together on the surface, so only their energy apart is given."]}}, {"sort": "an attack at the inhibitor's own O–H", "equation": "[C₄H₁₀O₂Si]H* + MoO₂Cl₂ → [C₄H₁₀O₂Si]MoOCl₂(OH)*", "outcome": "DFT converged a saddle. On the way in between the inhibitors, the potential found no hump that lay above both its own top of the reaction and a level 1.1 eV under the gas.", "doubts": ["Some of these results are doubtful; see the notes after them."], "values": [{"quantity": "energy of the saddle, from the layer and the gas apart", "eV": {"r²SCAN+rVV10": -0.08, "HSE06-D3(BJ)": 0.01, "optB88-vdW": -0.05, "rev-vdW-DF2": 0.2}, "agreement": "The slab's 4 methods with dispersion disagree on the sign, and span 0.28 eV, about a value near zero."}, {"quantity": "barrier, from the bound precursor to the saddle", "eV": {"r²SCAN+rVV10": 1.03, "HSE06-D3(BJ)": 1.07, "optB88-vdW": 0.96, "rev-vdW-DF2": 0.93}, "agreement": "The slab's 4 methods with dispersion span 0.14 eV, or 14% of r²SCAN+rVV10's value."}, {"quantity": "reaction energy with all the products on the surface, from the layer and the gas apart", "eV": {"r²SCAN+rVV10": -1.26, "HSE06-D3(BJ)": -1.2, "optB88-vdW": -1.26, "rev-vdW-DF2": -0.96}, "agreement": "The slab's 4 methods with dispersion agree on the sign, and span 0.30 eV, or 24% of r²SCAN+rVV10's value."}], "notes": ["HSE06-D3(BJ)'s values are less sure, since the program warned of the reaction's top (dispersion reference change)."], "states": [{"state": "the reaction's top", "energy_eV": -0.08, "lengths_Å": {"H177–O181": 1.16, "Mo180–O176": 2.08, "O176–H177": 1.27}, "height_of_its_Mo_above_the_undisturbed_layer's_highest_heavy_atom_Å": -3.7, "bonded_neighbours_Å": {"O176": "Si162 1.65, Mo180 2.08", "H177": "O181 1.16, Mo180 2.09", "Mo180": "O182 1.67, O181 1.91, O176 2.08, O142 2.34, H177 2.09, Cl184 2.26, Cl183 2.28", "O181": "H177 1.16, Mo180 1.91, Al89 2.11"}, "bader_charges_e": {"O176": -1.43, "H177": 0.63, "Mo180": 2.61, "O181": -1.18}, "gap_eV": {"r²SCAN+rVV10": 0.89, "HSE06-D3(BJ)": 1.95}, "dipole_e_Å": 0.01}, {"state": "the products on the surface", "energy_eV": -1.26, "lengths_Å": {"H177–O181": 0.97, "Mo180–O176": 1.83, "O176–H177": 3.56}, "height_of_its_Mo_above_the_undisturbed_layer's_highest_heavy_atom_Å": -3.8, "bonded_neighbours_Å": {"O176": "Si162 1.70, Mo180 1.83", "H177": "O181 0.97", "Mo180": "O182 1.68, O176 1.83, O181 1.99, O142 2.35, Cl183 2.29, Cl184 2.38", "O181": "H177 0.97, Al89 1.96, Mo180 1.99"}, "bader_charges_e": {"O176": -1.25, "H177": 0.62, "Mo180": 2.7, "O181": -1.24}, "gap_eV": {"r²SCAN+rVV10": 1.03, "HSE06-D3(BJ)": 2.09}, "dipole_e_Å": 0.08}], "notes_on_the_results": {"doubts": ["Its saddle wasn't followed down to the reactants and the products."]}}], "rates": {"celsius": [250, 400, 550], "gas_pressure_Pa": 10, "log10_collisions_with_a_site_per_second": [4.2, 4.2, 4.1], "the_whole_molecule": {"vibrations": "estimated", "entropy_of_adsorption_J_per_mol_K_at_400_C_and_1_bar": -188, "desorption": {"log10_prefactor_per_second_at_400_C": 17.8, "arrhenius_activation_energy_eV_at_400_C": {"r²SCAN+rVV10": 1.06, "rev-vdW-DF2": 0.68, "optB88-vdW": 0.96, "HSE06-D3(BJ)": 1.01}, "log10_rate_constant_per_second": {"r²SCAN+rVV10": [7.5, 9.8, 11.3], "rev-vdW-DF2": [11.2, 12.7, "at once"], "optB88-vdW": [8.5, 10.6, 11.9], "HSE06-D3(BJ)": [8.0, 10.2, 11.6], "spread": [3.7, 2.9, null]}}, "log10_share_of_sites_taken_if_it_did_not_react": {"r²SCAN+rVV10": [-3.3, -5.7, -7.2], "rev-vdW-DF2": [-7.0, -8.5, -9.5], "optB88-vdW": [-4.3, -6.4, -7.8], "HSE06-D3(BJ)": [-3.8, -6.1, -7.5], "spread": [3.7, 2.8, 2.3]}}, "reactions": [{"equation": "O–H* + MoO₂Cl₂ → O–MoO₂Cl* + HCl", "vibrations": "calculated and estimated", "over_its_transition_state_from_the_bound_molecule": {"log10_prefactor_per_second_at_400_C": 13.2, "arrhenius_activation_energy_eV_at_400_C": {"r²SCAN+rVV10": 1.2, "rev-vdW-DF2": 1.04, "optB88-vdW": 1.06, "HSE06-D3(BJ)": 1.15}, "log10_rate_constant_per_second": {"r²SCAN+rVV10": [1.7, 4.2, 5.9], "rev-vdW-DF2": [3.2, 5.4, 6.9], "optB88-vdW": [3.0, 5.3, 6.7], "HSE06-D3(BJ)": [2.1, 4.6, 6.2], "spread": [1.5, 1.2, 1.0]}}, "log10_chance_that_a_colliding_molecule_reacts_before_it_leaves": {"r²SCAN+rVV10": [-5.9, -5.6, -5.4], "rev-vdW-DF2": [-8.0, -7.2, -6.7], "optB88-vdW": [-5.5, -5.3, -5.2], "HSE06-D3(BJ)": [-5.9, -5.6, -5.4], "spread": [2.5, 1.9, 1.5]}, "log10_rate_per_site_per_second_if_it_were_the_only_reaction": {"r²SCAN+rVV10": [-1.7, -1.5, -1.3], "rev-vdW-DF2": [-3.8, -3.1, -2.6], "optB88-vdW": [-1.3, -1.2, -1.1], "HSE06-D3(BJ)": [-1.7, -1.5, -1.3], "spread": [2.5, 1.9, 1.5]}}, {"equation": "[C₄H₁₀O₂Si]H* + MoO₂Cl₂ → [C₄H₁₀O₂Si]MoOCl₂(OH)*, where the inhibitor's group is in square brackets", "note": "By r²SCAN+rVV10 at 250 °C its product mostly falls back, so its rate rests on the assumed further step, and would be higher if that is quicker.", "vibrations": "calculated and estimated", "over_its_transition_state_from_the_bound_molecule": {"log10_prefactor_per_second_at_400_C": 11.9, "log10_rate_constant_per_second": {"r²SCAN+rVV10": [2.2, 4.3, 5.7], "rev-vdW-DF2": [3.2, 5.1, 6.4], "optB88-vdW": [2.9, 4.9, 6.2], "HSE06-D3(BJ)": [1.9, 4.1, 5.5], "spread": [1.3, 1.0, 0.9]}}, "log10_rate_per_site_per_second_if_it_were_the_only_reaction": {"r²SCAN+rVV10": [-2.9, -5.7, -7.4], "rev-vdW-DF2": [-5.8, -7.9, -9.2], "optB88-vdW": [-2.9, -5.7, -7.4], "HSE06-D3(BJ)": [-3.6, -6.1, -7.8], "spread": [2.9, 2.2, 1.8]}}]}, "notes_on_the_results": {"doubts": ["D3's coefficients for Mo switch near these structures, by a step of about 0.12 eV for each such atom, so HSE06-D3(BJ)'s values are less sure."]}}, "on_the_layer_with_one_molecule_missing": {"doubts": ["Some of these results are doubtful; see the notes after them."], "the_layer_alone": {"room_above_the_roomiest_site_Å": 3.1, "gap_eV": {"r²SCAN+rVV10": 4.51, "HSE06-D3(BJ)": 5.43}, "band_edges_from_the_vacuum_eV": {"r²SCAN+rVV10": {"highest_filled": -6.81, "lowest_empty": -2.29}, "HSE06-D3(BJ)": {"highest_filled": -7.5, "lowest_empty": -2.06}}, "dipole_e_Å": -0.34}, "binding": {"value": {"quantity": "adsorption energy of the whole precursor, which is negative where it binds", "eV": {"r²SCAN+rVV10": -1.4, "HSE06-D3(BJ)": -1.48, "optB88-vdW": -1.45, "rev-vdW-DF2": -1.18}, "agreement": "The slab's 4 methods with dispersion agree on the sign, and span 0.30 eV, or 21% of r²SCAN+rVV10's value."}, "held_by": "bonding of its O to the face's Al and bonding of its Mo to an inhibitor's O", "shortest_distances_Å": {"its Mo to an inhibitor's O": 2.19, "its O to the face's Al": 1.95}, "height_of_its_Mo_above_the_undisturbed_layer's_highest_heavy_atom_Å": -4.4, "bader_charge_of_the_bound_molecule_e": -0.15, "notes_on_the_results": {"doubts": ["The search met a form of the layer that lies 0.23 eV below the one that it was given, and its energies count from that."]}}, "reactions": [{"sort": "exchange of its Cl with the face's O–H", "equation": "O–H* + MoO₂Cl₂ → O–MoO₂Cl* + HCl", "outcome": "DFT converged a saddle, which in the learned potential leads from the whole precursor to the products. On the way in between the inhibitors, the potential found no hump that lay above both its own top of the reaction and a level 1.1 eV under the gas.", "values": [{"quantity": "energy of the saddle, from the layer and the gas apart", "eV": {"r²SCAN+rVV10": -0.42, "HSE06-D3(BJ)": -0.5, "optB88-vdW": -0.3, "rev-vdW-DF2": -0.06}, "agreement": "The slab's 4 methods with dispersion agree on the sign, and span 0.44 eV, or 105% of r²SCAN+rVV10's value."}, {"quantity": "barrier, from the bound precursor to the saddle", "eV": {"r²SCAN+rVV10": 0.98, "HSE06-D3(BJ)": 0.98, "optB88-vdW": 1.15, "rev-vdW-DF2": 1.12}, "agreement": "The slab's 4 methods with dispersion span 0.17 eV, or 17% of r²SCAN+rVV10's value."}, {"quantity": "reaction energy with all the products on the surface, from the layer and the gas apart", "eV": {"r²SCAN+rVV10": -0.44, "HSE06-D3(BJ)": -0.54, "optB88-vdW": -0.34, "rev-vdW-DF2": -0.08}, "agreement": "The slab's 4 methods with dispersion agree on the sign, and span 0.46 eV, or 105% of r²SCAN+rVV10's value."}, {"quantity": "reaction energy with its last product in the gas, from the layer and the gas apart", "eV": {"r²SCAN+rVV10": -0.25, "HSE06-D3(BJ)": -0.44, "optB88-vdW": -0.17, "rev-vdW-DF2": 0.0}, "agreement": "The slab's 4 methods with dispersion span 0.44 eV, or 176% of r²SCAN+rVV10's value."}], "notes": ["HSE06-D3(BJ)'s values are less sure, since the program warned of the reaction's top and the products on the surface (dispersion reference change)."], "states": [{"state": "the reaction's top", "energy_eV": -0.42, "lengths_Å": {"H108–Cl166": 1.41, "Mo163–O85": 2.12, "O85–H108": 1.45, "Mo163–Cl166": 3.04}, "height_of_its_Mo_above_the_undisturbed_layer's_highest_heavy_atom_Å": -5.9, "other_changes_among_the_surface's_own_bonds": "Al80–O141 formed", "bonded_neighbours_Å": {"O85": "Al73 1.93, Al83 2.05, Mo163 2.12", "H108": "Cl166 1.41", "Mo163": "O165 1.68, O164 1.70, O107 2.11, O85 2.12, Cl167 2.30", "Cl166": "H108 1.41"}, "bader_charges_e": {"O85": -1.45, "H108": 0.44, "Mo163": 2.61, "Cl166": -0.52}, "gap_eV": {"r²SCAN+rVV10": 2.66, "HSE06-D3(BJ)": 3.87}, "dipole_e_Å": -0.35}, {"state": "the products on the surface", "energy_eV": -0.44, "lengths_Å": {"H108–Cl166": 1.32, "Mo163–O85": 2.07, "O85–H108": 1.79, "Mo163–Cl166": 3.17}, "height_of_its_Mo_above_the_undisturbed_layer's_highest_heavy_atom_Å": -5.9, "other_changes_among_the_surface's_own_bonds": "Al80–O141 formed", "bonded_neighbours_Å": {"O85": "Al73 1.91, Al83 1.98, Mo163 2.07", "H108": "Cl166 1.32", "Mo163": "O165 1.68, O164 1.70, O85 2.07, O107 2.11, Cl167 2.31", "Cl166": "H108 1.32"}, "bader_charges_e": {"O85": -1.47, "H108": 0.35, "Mo163": 2.62, "Cl166": -0.38}, "gap_eV": {"r²SCAN+rVV10": 2.68, "HSE06-D3(BJ)": 3.91}, "dipole_e_Å": -0.32}, {"state": "the surface without what leaves", "energy_eV": -0.25, "lengths_Å": {"Mo163–O85": 1.97}, "height_of_its_Mo_above_the_undisturbed_layer's_highest_heavy_atom_Å": -6.1, "other_changes_among_the_surface's_own_bonds": "Al80–O141 formed", "bonded_neighbours_Å": {"O85": "Al73 1.91, Al83 2.01, Mo163 1.97", "Mo163": "O165 1.68, O164 1.70, O85 1.97, O107 2.15, Cl167 2.32"}, "bader_charges_e": {"O85": -1.44, "Mo163": 2.63}, "gap_eV": {"r²SCAN+rVV10": 2.8, "HSE06-D3(BJ)": 4.03}, "dipole_e_Å": -0.34}], "positions_Å": {"the reaction's top": "Al73 2.85 8.38 14.86; Al83 5.31 10.95 14.07; O85 3.88 9.98 15.17; O107 3.15 8.25 16.77; H108 2.83 10.87 15.60; Mo163 4.35 9.92 17.23; O164 4.98 11.50 17.11; O165 5.68 8.97 17.59; Cl166 1.87 11.48 16.43; Cl167 3.28 10.10 19.26"}, "notes_on_the_results": {"doubts": ["The search met a form of the layer that lies 0.23 eV below the one that it was given, and its energies count from that."]}}, {"sort": "an attack at the inhibitor's own O–H", "equation": "[C₄H₁₀O₂Si]H* + MoO₂Cl₂ → [C₄H₁₀O₂Si]MoOCl₂(OH)*", "outcome": "DFT converged a saddle, which in the learned potential leads from the whole precursor to the products. On the way in between the inhibitors, the potential found no hump that lay above both its own top of the reaction and a level 1.1 eV under the gas.", "values": [{"quantity": "energy of the saddle, from the layer and the gas apart", "eV": {"r²SCAN+rVV10": -0.28, "HSE06-D3(BJ)": -0.3, "optB88-vdW": -0.41, "rev-vdW-DF2": -0.17}, "agreement": "The slab's 4 methods with dispersion agree on the sign, and span 0.24 eV, or 86% of r²SCAN+rVV10's value."}, {"quantity": "barrier, from the bound precursor to the saddle", "eV": {"r²SCAN+rVV10": 1.12, "HSE06-D3(BJ)": 1.18, "optB88-vdW": 1.04, "rev-vdW-DF2": 1.0}, "agreement": "The slab's 4 methods with dispersion span 0.18 eV, or 16% of r²SCAN+rVV10's value."}, {"quantity": "reaction energy with all the products on the surface, from the layer and the gas apart", "eV": {"r²SCAN+rVV10": -1.21, "HSE06-D3(BJ)": -1.24, "optB88-vdW": -1.29, "rev-vdW-DF2": -1.01}, "agreement": "The slab's 4 methods with dispersion agree on the sign, and span 0.28 eV, or 23% of r²SCAN+rVV10's value."}], "states": [{"state": "the reaction's top", "energy_eV": -0.28, "lengths_Å": {"H144–O164": 1.17, "Mo163–O143": 2.06, "O143–H144": 1.27}, "height_of_its_Mo_above_the_undisturbed_layer's_highest_heavy_atom_Å": -4.3, "bonded_neighbours_Å": {"O143": "Si127 1.69, Mo163 2.06", "H144": "O164 1.17, Mo163 2.10", "Mo163": "O165 1.66, O164 1.86, O143 2.06, H144 2.10, Cl166 2.24, Cl167 2.26", "O164": "H144 1.17, Mo163 1.86, Al89 2.02"}, "bader_charges_e": {"O143": -1.4, "H144": 0.64, "Mo163": 2.57, "O164": -1.16}, "gap_eV": {"r²SCAN+rVV10": 0.73, "HSE06-D3(BJ)": 1.78}, "dipole_e_Å": -0.1}, {"state": "the products on the surface", "energy_eV": -1.21, "lengths_Å": {"H144–O164": 0.97, "Mo163–O143": 1.82, "O143–H144": 2.3}, "height_of_its_Mo_above_the_undisturbed_layer's_highest_heavy_atom_Å": -4.2, "bonded_neighbours_Å": {"O143": "Si127 1.72, Mo163 1.82", "H144": "O164 0.97", "Mo163": "O165 1.66, O143 1.82, O164 1.99, Cl167 2.28, Cl166 2.31", "O164": "H144 0.97, Mo163 1.99, Al89 2.03"}, "bader_charges_e": {"O143": -1.23, "H144": 0.61, "Mo163": 2.61, "O164": -1.25}, "gap_eV": {"r²SCAN+rVV10": 1.14, "HSE06-D3(BJ)": 2.22}, "dipole_e_Å": -0.17}], "notes_on_the_results": {"doubts": ["The search met a form of the layer that lies 0.23 eV below the one that it was given, and its energies count from that."]}}], "rates": {"celsius": [250, 400, 550], "gas_pressure_Pa": 10, "log10_collisions_with_a_site_per_second": [4.2, 4.2, 4.1], "the_whole_molecule": {"vibrations": "estimated", "entropy_of_adsorption_J_per_mol_K_at_400_C_and_1_bar": -204, "desorption": {"log10_prefactor_per_second_at_400_C": 18.6, "arrhenius_activation_energy_eV_at_400_C": {"r²SCAN+rVV10": 1.39, "rev-vdW-DF2": 1.17, "optB88-vdW": 1.45, "HSE06-D3(BJ)": 1.47}, "log10_rate_constant_per_second": {"r²SCAN+rVV10": [5.2, 8.2, 10.1], "rev-vdW-DF2": [7.3, 9.8, 11.4], "optB88-vdW": [4.6, 7.8, 9.7], "HSE06-D3(BJ)": [4.4, 7.6, 9.6], "spread": [2.9, 2.2, 1.8]}}, "log10_share_of_sites_taken_if_it_did_not_react": {"r²SCAN+rVV10": [-1.0, -4.0, -6.0], "rev-vdW-DF2": [-3.1, -5.7, -7.3], "optB88-vdW": [-0.6, -3.6, -5.6], "HSE06-D3(BJ)": [-0.4, -3.4, -5.5], "spread": [2.7, 2.3, 1.8]}}, "reactions": [{"equation": "O–H* + MoO₂Cl₂ → O–MoO₂Cl* + HCl", "vibrations": "calculated and estimated", "over_its_transition_state_from_the_bound_molecule": {"log10_prefactor_per_second_at_400_C": 13.2, "arrhenius_activation_energy_eV_at_400_C": {"r²SCAN+rVV10": 0.98, "rev-vdW-DF2": 1.12, "optB88-vdW": 1.16, "HSE06-D3(BJ)": 0.98}, "log10_rate_constant_per_second": {"r²SCAN+rVV10": [3.8, 5.9, 7.2], "rev-vdW-DF2": [2.4, 4.8, 6.4], "optB88-vdW": [2.1, 4.6, 6.2], "HSE06-D3(BJ)": [3.8, 5.9, 7.2], "spread": [1.7, 1.3, 1.0]}}, "log10_reverse_rate_constant_per_second": {"r²SCAN+rVV10": [12.6, 12.7, 12.8], "rev-vdW-DF2": [12.6, 12.7, 12.8], "optB88-vdW": [12.4, 12.6, 12.7], "HSE06-D3(BJ)": [12.4, 12.6, 12.7], "spread": [0.2, 0.1, 0.1]}, "desorption_of_its_by_product": "at once", "log10_chance_that_a_colliding_molecule_reacts_before_it_leaves": {"r²SCAN+rVV10": [-1.4, -2.3, -2.8], "rev-vdW-DF2": [-4.9, -5.0, -5.1], "optB88-vdW": [-2.5, -3.2, -3.6], "HSE06-D3(BJ)": [-0.7, -1.7, -2.4], "spread": [4.2, 3.3, 2.7]}, "log10_rate_per_site_per_second_if_it_were_the_only_reaction": {"r²SCAN+rVV10": [2.8, 1.9, 1.3], "rev-vdW-DF2": [-0.7, -0.9, -1.0], "optB88-vdW": [1.5, 1.0, 0.5], "HSE06-D3(BJ)": [3.3, 2.4, 1.7], "spread": [4.0, 3.3, 2.7]}}, {"equation": "[C₄H₁₀O₂Si]H* + MoO₂Cl₂ → [C₄H₁₀O₂Si]MoOCl₂(OH)*, where the inhibitor's group is in square brackets", "note": "By r²SCAN+rVV10 at 250 °C its product mostly falls back, so its rate rests on the assumed further step, and would be higher if that is quicker.", "vibrations": "estimated", "over_its_transition_state_from_the_bound_molecule": {"log10_prefactor_per_second_at_400_C": 13.2, "log10_rate_constant_per_second": {"r²SCAN+rVV10": [2.4, 4.8, 6.4], "rev-vdW-DF2": [3.5, 5.7, 7.1], "optB88-vdW": [3.2, 5.4, 6.8], "HSE06-D3(BJ)": [1.9, 4.4, 6.0], "spread": [1.6, 1.3, 1.1]}}, "log10_rate_per_site_per_second_if_it_were_the_only_reaction": {"r²SCAN+rVV10": [-2.8, -5.5, -7.1], "rev-vdW-DF2": [-4.7, -6.9, -8.3], "optB88-vdW": [-2.1, -4.8, -6.6], "HSE06-D3(BJ)": [-2.7, -5.2, -6.9], "spread": [2.6, 2.1, 1.7]}}]}, "notes_on_the_results": {"doubts": ["D3's coefficients for Mo switch near these structures, by a step of about 0.14 eV for each such atom, so HSE06-D3(BJ)'s values are less sure."]}}, "run_times": ["annealing of the layer with the learned potential PET-MAD and D3(BJ), 2 runs (162 to 179 atoms): 579 to 658 s each on 16 vCPUs (AMD EPYC, Intel Xeon).", "search for the precursor's poses on the layer with the learned potential PET-MAD and D3(BJ), 2 runs (167 to 184 atoms): 830 to 1,056 s each on 16 vCPUs (AMD EPYC, Intel Xeon).", "search for the precursor's reaction in the layer with the learned potential PET-MAD and D3(BJ), 4 runs (167 to 184 atoms): 2,807 to 3,162 s each on 16 vCPUs (Intel Xeon).", "r²SCAN+rVV10 relaxation of a molecule in the DFT code, with the learned potential PET-MAD choosing the steps, 2 runs (2 to 5 atoms): 15 to 22 s each on 8 vCPUs (AMD EPYC).", "r²SCAN+rVV10 single point of a molecule in the DFT code, with a search for lower electronic states, 2 runs (2 to 5 atoms): 16 to 33 s each on 8 vCPUs (AMD EPYC).", "r²SCAN+rVV10 relaxation, with the learned potential PET-MAD choosing the steps, 17 runs (162 to 184 atoms): 23 to 353 s each on 16 vCPUs (AMD EPYC, Intel Xeon).", "anneals by molecular dynamics, and relaxations with a learned potential, and not DFT, 8 runs (167 to 184 atoms): 41 to 137 s each on one shared H100.", "r²SCAN+rVV10 single point, with a search for lower electronic states, 14 runs (162 to 184 atoms): 45 to 120 s each on 16 vCPUs (AMD EPYC, Intel Xeon).", "r²SCAN+rVV10 search for a saddle in the DFT code, with the learned potential PET-MAD choosing the steps, 6 runs (167 to 184 atoms): 99 to 197 s each on 16 vCPUs (AMD EPYC, Intel Xeon).", "rev-vdW-DF2 single point, with a search for lower electronic states, 2 runs (162 to 179 atoms): 38 to 45 s each on 16 vCPUs (AMD EPYC).", "optB88-vdW single point, with a search for lower electronic states, 2 runs (162 to 179 atoms): 37 to 53 s each on 16 vCPUs (AMD EPYC).", "HSE06-D3(BJ) single point, with a search for lower electronic states, 2 runs (162 to 179 atoms): 172 to 223 s each on 16 vCPUs (AMD EPYC, Intel Xeon).", "rev-vdW-DF2 single point of a molecule in the DFT code, with a search for lower electronic states, 2 runs (2 to 5 atoms): 15 to 16 s each on 8 vCPUs (AMD EPYC).", "optB88-vdW single point of a molecule in the DFT code, with a search for lower electronic states, 2 runs (2 to 5 atoms): 11 to 15 s each on 8 vCPUs (AMD EPYC).", "HSE06-D3(BJ) single point of a molecule in the DFT code, with a search for lower electronic states, 2 runs (2 to 5 atoms): 14 to 23 s each on 8 vCPUs (AMD EPYC).", "rev-vdW-DF2 single points on 6 structures in the DFT code, with a search for lower electronic states, 2 runs (167 to 184 atoms): 242 s each on 16 vCPUs (AMD EPYC).", "optB88-vdW single points on 6 structures in the DFT code, with a search for lower electronic states, 2 runs (167 to 184 atoms): 285 to 334 s each on 16 vCPUs (AMD EPYC).", "HSE06-D3(BJ) single points on 6 structures in the DFT code, with a search for lower electronic states, 2 runs (167 to 184 atoms): 1,059 to 1,438 s each on 16 vCPUs (AMD EPYC).", "r²SCAN+rVV10 force constants by finite differences in the DFT code, 6 runs (162 to 184 atoms): 246 to 927 s each on 16 vCPUs (AMD EPYC).", "r²SCAN+rVV10 force constants by finite differences in the DFT code (5 atoms): 143 s on 8 vCPUs (AMD EPYC)."]}